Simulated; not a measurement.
{"material": "amorphous La₈₃Zr₁₇ oxide", "nominal_atomic_percent": {"La": 32.11, "O": 61.32, "Zr": 6.58}, "how_its_cells_were_made": "The learned potential PET-MAD-S 1.6 cooled 6 melts of about 100 atoms (starting temperature 3400 to 4200 K) at 75 to 92 K/ps, with its pressure corrected to DFT's, to 45% of their starting temperature, and then to 300 K in a few ps. VASP, in r²SCAN+rVV10 without spin, then relaxed each glass's atoms and volume at 0 K. Springs kept the hot anions from pairing. So fast a quench leaves more disorder than a real glass has, and the composition may really crystallise or unmix.", "cell": "Number 4 of 6. One cell's values scatter about the glass's.", "atoms_in_the_cell": {"La": 32, "O": 60, "Zr": 6}, "structure": {"method": "A learned potential's quench, last relaxed in r²SCAN+rVV10 by our DFT code.", "cubic_cell_side_angstrom": 11.812, "positions_angstrom": {"La": [[0.71, 4.96, 11.36], [3.96, 1.81, 0.85], [6.69, 8.48, 9.95], [5.81, 3.89, 3.42], [7.26, 7.3, 1.67], [3.22, 1.06, 4.51], [5.15, 10.37, 2.67], [9.41, 2.52, 9.7], [6.96, 7.66, 5.53], [11.53, 1.33, 5.41], [4.12, 6.67, 0.26], [10.78, 9.88, 11.7], [3.76, 7.21, 3.8], [9.04, 11.07, 7.47], [2.37, 0.84, 8.17], [1.47, 4.0, 2.88], [9.43, 6.39, 10.96], [0.4, 7.45, 2.19], [7.49, 0.42, 0.53], [7.05, 1.02, 4.82], [6.07, 1.39, 8.55], [3.74, 4.15, 6.17], [9.24, 3.89, 5.84], [1.23, 9.68, 5.35], [9.99, 7.38, 7.48], [3.43, 10.45, 10.85], [6.94, 5.26, 8.32], [3.35, 7.4, 8.43], [6.79, 4.12, 0.06], [4.84, 10.25, 6.64], [9.79, 3.43, 1.95], [9.3, 10.31, 3.35]], "O": [[11.51, 5.01, 1.68], [1.94, 5.31, 7.52], [8.39, 8.38, 11.71], [11.36, 7.44, 11.79], [2.72, 0.95, 10.71], [5.04, 8.24, 1.74], [9.34, 0.23, 5.27], [8.22, 4.4, 10.0], [2.34, 6.17, 1.8], [4.47, 11.55, 8.67], [6.83, 11.67, 6.93], [5.07, 11.6, 4.66], [9.31, 11.01, 1.1], [10.78, 2.67, 7.46], [10.31, 9.38, 9.18], [2.76, 5.68, 10.34], [3.96, 2.55, 8.06], [5.3, 11.39, 0.29], [11.36, 9.65, 2.32], [5.59, 5.47, 1.75], [5.21, 8.83, 4.63], [3.54, 2.95, 3.03], [8.11, 3.23, 3.91], [0.93, 11.69, 4.04], [3.19, 11.8, 2.27], [1.61, 9.75, 0.4], [1.87, 3.07, 0.53], [6.35, 6.44, 10.97], [8.57, 5.35, 1.17], [8.3, 7.09, 9.01], [11.68, 11.1, 7.01], [5.62, 8.11, 7.72], [6.09, 2.34, 1.58], [8.72, 9.06, 6.5], [4.9, 3.22, 10.67], [4.56, 5.18, 8.26], [5.18, 2.52, 5.3], [2.78, 11.25, 6.29], [8.05, 0.56, 9.61], [11.21, 3.03, 3.88], [2.73, 7.82, 6.02], [0.42, 8.19, 7.37], [1.51, 3.15, 9.38], [8.53, 2.45, 0.17], [8.08, 8.35, 3.52], [11.16, 2.91, 11.25], [1.81, 2.36, 6.15], [0.24, 11.74, 9.86], [0.08, 7.58, 4.59], [7.28, 11.46, 2.91], [11.23, 5.35, 6.48], [2.24, 9.16, 3.24], [2.19, 5.4, 4.67], [11.12, 5.19, 9.33], [7.7, 3.07, 7.5], [5.29, 5.74, 4.94], [2.26, 9.66, 8.89], [0.37, 0.42, 1.02], [8.31, 5.88, 6.44], [4.37, 8.34, 10.36]], "Zr": [[1.07, 6.51, 5.93], [0.29, 4.14, 7.98], [3.49, 3.94, 9.49], [0.81, 1.49, 11.27], [0.31, 9.98, 8.58], [1.38, 10.79, 2.13]]}}, "density": {"method": "The volume that VASP's r²SCAN+rVV10 gave after the learned potential's quench.", "known_error": "It was 4% from the measured density (root mean square) in 45 oxide glasses and dense films.", "g_per_cm3": 6.0}, "thermal_conductivity": {"method": "Calculated by the harmonic theory of Allen and Feldman, in r²SCAN+rVV10 without spin, by our plane-wave PAW DFT code. That relaxed the cell's atoms again at its volume, to 0.003 eV/Å, and found its force constants by perturbation theory, at 500 eV and Γ. They were interpolated to 4×4×4 wavevectors, with the long-ranged forces of the Born charges. A mode's diffusivity sums its couplings to the others by the heat flux, and we gave that sum's delta function a Gaussian's standard deviation of 0.85 meV, which is four spacings of the lower half of the modes. The modes have Bose–Einstein statistics, and the structure is frozen at every temperature. Anharmonicity, the long free paths of sound waves, any electrons' heat and a film's interfaces are left out.", "known_error": "It usually reads low, and it failed its check on films. For about 55 bulk oxide glasses at room temperature, it gave a median 0.8 of the measured value, and 0.65 to 1.1 for eight in ten. About a quarter of those were measured as diffusivities, which we multiplied by our own heat capacities. For 19 oxide and nitride films the median was 0.8 too, but that range was 0.5 to 1.6, and it predicted the changes between one laboratory's films no better than assuming none. In–Zn and In–Ga–Zn oxides read 0.45 to 0.75, and no oxide of Hf or Zr could be checked. Other temperatures are nearly unchecked, and the cold values can be much lower still, as Si₃N₄'s was at 100 K.", "at_300_k_w_per_m_k": 0.715, "along_x_y_and_z_at_300_k_w_per_m_k": [0.734, 0.68, 0.73], "by_temperature_w_per_m_k": {"100 K": 0.419, "150 K": 0.548, "200 K": 0.629, "250 K": 0.681, "300 K": 0.715, "400 K": 0.754, "500 K": 0.774, "600 K": 0.786}}, "dielectric_response": {"method": "Perturbation theory in r²SCAN+rVV10 by our DFT code, on a shifted 2×2×2 mesh, with the ions' part from the harmonic modes at Γ. One soft mode can dominate that part in a cell.", "known_error": "These weren't themselves checked against measurements. In 356 oxide cells both constants were a median 2% above those of a method in VASP, whose static constant erred by about 25% against measured oxides. That one was 1.6 to 1.8 times too high for five of nine films with much La or Zr, and only 0.4 to 0.6 of the four highest measured constants, those of Nb₂O₅, SrTa₂O₆, LaLuO₃ and a bismuth borate.", "electronic_dielectric_constant": 4.24, "static_dielectric_constant": 26.6, "mean_born_charges_e": {"La": 4.05, "O": -2.64, "Zr": 4.8}}, "run_times": ["r²SCAN+rVV10 relaxation, perturbation theory with a field and Allen–Feldman sums in our DFT code (98 atoms): 758 s on 16 vCPUs (AMD EPYC)."]}